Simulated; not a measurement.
{"series": "WBr5* → WBr4* + Br* on tetragonal WSi₂(112)", "what_changes": "the layer that covers the face", "about": "These values are gathered from the members' own records, and the series may have further members that aren't given here. A pair of members is compared in the methods that have both. The methods disagree on it if two put it in opposite orders, each by more than any stated margin, and it's otherwise too close to tell if one is within that margin. Signs are counted likewise. A percentage is null where the mean size is within the margin. Agreement between methods doesn't show that they're right.", "quantities": [{"quantity": "the top above the free molecule, in eV", "methods_and_checks": ["Plane-wave PAW DFT. rev-vdW-DF2 made the structures and vibrations, from starts that learned potentials proposed, and r²SCAN+rVV10, optB88-vdW and RPBE are single points on those structures. optB88-vdW is close kin to rev-vdW-DF2, so their agreement shows little. RPBE has no dispersion, so it binds large fragments too weakly, to the slab and to each other. A star marks what is adsorbed. Energies are electronic, with no zero-point energy unless they say so. PET-MAD ran with D3 dispersion. A covered cell keeps its whole layer, and no barrier to getting through that is counted. Against 15 barriers of small molecules on Ru, Rh, Ir and NiAl, derived from measurements (three are those of functionals that match molecular beams, one of them RPBE), the mean absolute error was 0.41 eV (46% of the mean size) in rev-vdW-DF2, 0.50 (55%) in r²SCAN+rVV10, 0.35 (39%) in optB88-vdW and 0.16 (18%) in RPBE. On average rev-vdW-DF2 put the 7 from the gas 0.56 eV (77%) too low, the 5 splittings on the surface 0.29 eV (31%) too low and the 3 recombinations 0.28 eV (22%) too high. In rev-vdW-DF2, 29 differences between them of over 0.2 eV (0.87 on average) were 58% off, and 86% had the right sign. So rev-vdW-DF2 missed our pass mark (0.2 eV and 25%, with differences under 50% off and 85% right in sign). RPBE met it. Trends between faces are barely tested. No measured case had a halogen, a precursor or a large ligand, or was on Mo or a silicide. That check is of clean faces. Among spectators only two values were checked, water's binding among O on Ru and CO's barrier to burning among O on Rh (with 0.44 of a layer, against the measured 0.5), and the mean absolute error was 0.18 eV (20% of the mean size) in rev-vdW-DF2, 0.33 (37%) in r²SCAN+rVV10, 0.18 (21%) in optB88-vdW and 0.27 (30%) in RPBE. These are too few for a pass."], "members": [{"member": "none", "rev-vdW-DF2": -3.3, "r²SCAN+rVV10": -3.66, "optB88-vdW": -3.29, "RPBE": -1.77}, {"member": "N(CH3)2*, 4 in the cell, or 3.2 a nm²", "note": "Its own record lists doubts. ", "rev-vdW-DF2": -1.16, "r²SCAN+rVV10": -1.39, "optB88-vdW": -1.22, "RPBE": 2.23}, {"member": "CH3*, 6 in the cell, or 4.8 a nm²", "note": "Its own record lists doubts. ", "rev-vdW-DF2": -0.43, "r²SCAN+rVV10": -0.69, "optB88-vdW": -0.55, "RPBE": 2.79}, {"member": "Br*, 7 in the cell, or 5.6 a nm²", "note": "Its own record lists doubts. ", "r²SCAN+rVV10": 0.82, "optB88-vdW": 0.87, "RPBE": 4.23}, {"member": "I*, 7 in the cell, or 5.6 a nm²", "note": "Its own record lists doubts. ", "rev-vdW-DF2": -0.15, "r²SCAN+rVV10": -0.41, "optB88-vdW": -0.33, "RPBE": 1.81}, {"member": "Cl*, 8 in the cell, or 6.4 a nm²", "note": "Its own record lists doubts. ", "r²SCAN+rVV10": -0.59, "optB88-vdW": -0.7, "RPBE": 0.98}, {"member": "H*, 9 in the cell, or 7.2 a nm²", "note": "Its own record lists doubts. ", "rev-vdW-DF2": -1.89, "r²SCAN+rVV10": -2.17, "optB88-vdW": -1.75, "RPBE": 0.12}, {"member": "Si*, 18 in the cell, or 14.5 a nm²", "note": "Its own record lists doubts. ", "rev-vdW-DF2": -2.79, "r²SCAN+rVV10": -3.14, "optB88-vdW": -2.87, "RPBE": -0.98}, {"member": "W*, 23 in the cell, or 18.5 a nm²", "note": "On the lowest proposed path DFT found no saddle, and its start relaxed straight to the products. Its own record lists doubts.", "rev-vdW-DF2": -9.13, "r²SCAN+rVV10": -10.02, "optB88-vdW": -9.01, "RPBE": -7.14}]}]}